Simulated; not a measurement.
{"formula": "Bi2O2(SeO3)", "space_group": "Aem2", "property": "point defect", "of": {"defect": "Cl on O's site", "site": ["O", "8d", 0.2301, 0.0548, 0.0796]}, "method": {"name": "r²SCAN+rVV10 supercell at one k-point, searched from several starting structures in PBEsol, corrected for its size, and set against HSE06's band edges", "program": "VASP 6.6.1, with our DFT code for the band edges and the permittivity, and pydefect 0.10.1 for the correction", "known_error": "Twenty donors' levels were 0.15 eV from measured ones on average, but the seven deeper than 0.1 eV were 0.4 off and the worst 1.4; formation energies were 0.5 eV off for Schottky and Frenkel pairs, nearly all in halides, and a like calculation of neutral oxygen vacancies was 0.8 eV off."}, "notes": ["Only the nearest neighbours are listed, so longer bonds may be left out.", "The remaining notes are on the crystal's structure and ground state.", "Without spin–orbit coupling, a wide gap in r²SCAN+rVV10 of an oxide of Bi is typically within about 10% of the measured edge of absorption.", "With spin–orbit coupling a gap in r²SCAN+rVV10 is usually too narrow, so it needn't be nearer the real one than the gap without."], "caution": "Some of these results are doubtful; see the notes after them.", "values": {"stable_charges": null, "transition_levels": null, "formation_energy_with_fermi_level_at_valence_band_top_eV": null, "formation_energy_with_fermi_level_in_mid_gap_eV": null}, "structure": {"cell": {"a": 11.324, "b": 16.244, "c": 5.475}, "sites": [["Bi", "4c", 0.1193, 0.25, 0], ["Bi", "4c", 0.379, 0.25, 0.4682], ["Bi", "8d", 0.1113, 0.0851, 0.4653], ["Se", "8d", 0.3599, 0.0852, 0.9533], ["O", "4a", 0, 0, 0.2499], ["O", "4c", 0.2045, 0.25, 0.3635], ["O", "8d", 0.0109, 0.1625, 0.1958], ["O", "8d", 0.2301, 0.0548, 0.0796], ["O", "8d", 0.3029, 0.1565, 0.7525], ["O", "8d", 0.4221, 0.1452, 0.1732]], "relaxed_in": "r²SCAN+rVV10", "starting_structure": "a measured one from the Crystallography Open Database"}, "ground_state": {"method": "r²SCAN+rVV10", "program": "our DFT code", "energy_above_hull_meV_per_atom": 0, "magnetic_order": "none"}, "notes_on_the_results": {"notes": ["Charges from +1 to −1 were calculated, in a supercell of 96 atoms whose images lie 11.3 Å apart. There, at one mean-value k-point, away from Γ, VASP relaxed nine defect structures with PBEsol, and then, with r²SCAN+rVV10, the best at each charge that the defect held. A relaxation stops, often at its first step in the second functional, once it is predicted to gain under 4 meV more in the first or 8 meV in the second, and that gain is counted. One that runs out of steps may have up to 50 meV left. The size correction (after Kumagai and Oba) uses a static permittivity taken as 14 to 117 by axis. In our DFT code's perturbation theory with r²SCAN a polar vibration is too near zero in frequency to fix the permittivity, and that vibration is taken as real and very soft. Of three sites it is on the one that is lowest at a charge of +1, by 0.05 and 0.32 eV in PBEsol. Its other charges were started only there, and on another site its levels may differ. Of the six sites that O has, only three were calculated.", "The band edges are HSE06's, by our DFT code, 4.1 eV apart. Aligned by the mean electrostatic potential, HSE06's valence-band top lies 0.46 eV below r²SCAN+rVV10's, and its conduction-band bottom 0.30 eV above r²SCAN+rVV10's, whose gap is 3.30 eV with the supercell's settings. These values leave out spin–orbit coupling, which narrows the ground state's gap by 0.34 eV. Unless it is said below, a deep level stays put while those edges move, so its depth changes by that edge's shift.", "The defect's levels aren't settled, since at a charge of −1 the whole cell rearranged. Started from the same rearrangement, the perfect supercell gains nothing that matters in PBEsol, so the rearrangement is the defect's own, and reaches too far for this cell.", "The study goes on without counting those runs of the defect, so none of the numbers below is settled. That leaves no calculated state at a charge of −1, though one there may be stable. It may lie far lower, so any formation energy below may be far too high, and any charge beyond those that were calculated is a guess. As the Fermi level rises through the gap, the defect's charge goes from +1 to 0. (+1/0) lies 2.32 eV above the valence-band top and 1.74 eV below the conduction-band bottom. A missing state could only deepen the donor level.", "At a charge of +1, it has 1 Se at 2.52 Å, 3 O at 2.83 to 3.08 Å and 2 Bi at 2.88 to 2.94 Å, where O had 1 Se at 1.70 Å, 2 Bi at 2.55 to 2.71 Å and 3 O at 2.57 to 2.91 Å, and one Se atom has moved 1.0 Å away from the defect's site. At a charge of 0, with one unpaired electron and 52% of the atoms' spin on one Se, it has 1 Se at 2.76 Å, 4 Bi at 2.79 to 3.29 Å and 5 O at 2.90 to 3.20 Å, where O had 1 Se at 1.70 Å, 2 Bi at 2.55 to 2.71 Å and 5 O at 2.57 to 3.29 Å, and lies 0.4 Å off the site, and one Se atom has moved 1.0 Å away from the defect's site.", "Formation energy, not settled: 1.70 eV with the Fermi level in mid-gap (−0.33 eV at the valence-band top and 1.99 eV at the conduction-band bottom), under the conditions of growth that favour the defect most, with chemical potentials, counted from the elements at 0 K, of −1.51 eV for Cl and −1.35 eV for O, in equilibrium with elemental Se, solid Bi₂(SeO₃)₃ from the Materials Project and solid BiOCl from the Materials Project. Where the energy is below zero, the defect would form until it had moved the Fermi level.", "At a charge of 0 the defect can capture a hole from the valence-band top, which frees 2.32 eV. Its luminescence isn't settled, since its levels aren't, so these numbers are only for information. The atoms then move, by 8.6 amu^½ Å in mass-weighted distance, and give 1.47 eV to phonons, so the emission peaks at 0.85 eV. Of that relaxation, 0.28 eV is the correction for the cell's size, mostly for the ions' polarisation beyond it. The motion and its forces are only those within the cell. By the forces that set off that motion, the phonons' mean energy is 34 meV, and so the Huang–Rhys factor is 44. That makes the band 0.52 eV wide at half its height in the cold, and 0.69 eV at 300 K. The two states' parabolas cross 0.12 eV up, which is the classical barrier to capture without light. Any error in HSE06's gap passes into these energies.", "At a charge of −1 at least one starting structure didn't settle, or rearranged the whole cell, and is left out.", "These further numbers aren't settled. A state at a charge of −1 isn't counted, since the whole cell rearranged. If it is counted, then by r²SCAN+rVV10's own states, at +1, 0 and −1, (+1/−1) lies 1.93 eV below the conduction-band bottom.", "The remaining notes are on the crystal's structure and ground state.", "The ground state's band edges weren't searched for again with spin–orbit coupling, so its gap with that may be too wide."]}, "run_times": {"this_property": ["Our DFT code, r²SCAN single point, 2 runs (32 atoms): 33 s (24 k-points) and 1.7 min (96 k-points) on 4 vCPUs (Intel Xeon 6975P-C).", "Our DFT code, r²SCAN single point with band energies, 4 runs (32 atoms): from 38 s (24 k-points, bands at 15 k-points) to 1.9 min (24 k-points, bands at 50 k-points) on 4 vCPUs, summing to 4.9 min.", "Our DFT code, HSE06 single point with band energies (32 atoms, 12 k-points, bands at 3 k-points): 2.4 min on 16 vCPUs (AMD EPYC).", "Our DFT code, r²SCAN DFPT Γ-point phonons, permittivity and Born charges with their ground state (32 atoms, 24 k-points, further k-points of its own for the field's response): 2.2 min on 16 vCPUs (AMD EPYC).", "Our DFT code, r²SCAN DFPT Γ-point phonons with their ground state (32 atoms, 80 k-points): 7.8 min on 16 vCPUs (Intel Xeon).", "pydefect, finite-size charge corrections, 11 runs: 2 to 5 s each on 4 vCPUs (AMD EPYC), summing to 37 s.", "Its runs, timed or not, include those on the perfect crystal, and any on an element, but not those behind its hull of competing phases."]}}